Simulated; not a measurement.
{"formula": "V6Mo", "space_group": "C2/m", "property": "magnetic moments under pressure", "method": {"name": "r²SCAN, from cells of slightly less and more volume with the shape and atoms relaxed, at 0 K", "program": "dft", "known_error": "In our tests of r²SCAN on three strongly magnetic metals, the net moment's fall with pressure was within 12% of the measured one in two of them, but three times too small in YFe₂, and in 29 crystals whose d ln m/d ln V was 1 or more, another meta-GGA found no magnetic order in half, and typically differed by a factor of two in the rest."}, "notes": ["The remaining notes are on the crystal's structure and ground state.", "r²SCAN can give a metal moments that are too large, or that the real one lacks, and can choose the wrong order."], "caution": "The crystal's structure or ground state is in some doubt; see the notes after the results.", "structure": {"cell": {"a": 9.125, "b": 4.202, "c": 5.02, "beta": 96.53}, "sites": [["V", "4i", 0.1441, 0, 0.58], ["V", "4i", 0.2799, 0, 0.1455], ["V", "4i", 0.4297, 0, 0.7122], ["Mo", "2a", 0, 0, 0]], "relaxed_in": "r²SCAN", "starting_structure": "a guess, made by putting other elements into another crystal's structure, and relaxing or resizing it with learned potentials"}, "values": {"log_moment_slope_with_log_volume": 22.9, "hydrostatic_bulk_modulus_GPa": 150}, "ground_state": {"method": "r²SCAN", "program": "dft", "energy_above_hull_meV_per_atom": 7, "magnetic_order": "antiferromagnetic", "kind_of_order_is_decided_in_this_method": false}, "notes_on_the_results": {"notes": ["With 2% less and more volume (steps of 0.02 in ln V), and the shape and atoms relaxed, in the same magnetic order, the pressure changes by +3.12 and −2.87 GPa, which is a bulk modulus of 150 GPa. Each 1% of volume changes a by 0.63%, b by 0.09% and c by 0.29%, and the angles too.", "The integral of the spin density's size, which is 0.43 μB per atom, changes by −51.98% when squeezed and by +39.81% when stretched, so d ln m/d ln V is 22.95.", "The remaining notes are on the crystal's structure and ground state.", "The magnetic order is undecided, since the lowest states are too close to rank with confidence."]}, "run_times": {"this_property": ["r²SCAN relaxation in a fixed cell, 11 runs (14 atoms, 480 k-points, spin-polarised): from 2.1 min (3 steps) to 4.3 min (4 steps) on 16 vCPUs (Intel Xeon), summing to 33 min."]}}